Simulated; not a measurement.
{"formula": "KHgCl3", "space_group": "C2/m", "property": "effective masses", "method": {"name": "r²SCAN+rVV10 without spin–orbit coupling or phonons, as the bare bands' conductivity masses, averaged over each edge's carriers at 300 K", "program": "The DFT code and BoltzTraP2 26.3.1", "known_error": "In our tests against HSE06 with spin–orbit coupling, r²SCAN's mean masses were 8% off for the electrons of 12 semiconductors and 13% off for the holes of nine, which were mostly too light."}, "notes": ["A carrier's mass is the harmonic mean over directions.", "The distance to the next band is the least at one k-point, among the states within 0.1 eV of the edge.", "Spin–orbit coupling on its heavy atoms can change the masses markedly.", "The remaining notes are on the crystal's structure and ground state.", "The gap of a halide in r²SCAN+rVV10 is typically 25 to 35% too narrow, by our tests."], "caution": "The crystal's structure or ground state is in some doubt; see the notes after the results.", "structure": {"cell": {"a": 13.366, "b": 9.768, "c": 4.328, "beta": 92.7}, "sites": [["K", "4i", 0.2293, 0, 0.2248], ["Hg", "4g", 0, 0.2961, 0], ["Cl", "4i", 0.394, 0, 0.7447], ["Cl", "8j", 0.1352, 0.1996, 0.7135]], "relaxed_in": "r²SCAN+rVV10", "starting_structure": "a calculated one from the Alexandria database"}, "values": {"electron_mass_mₑ": 0.56, "electron_masses_by_direction_mₑ": {"at 7° from [10−1]": 0.43, "along b": 0.59, "at 24° from the normal to the ab plane": 0.74}, "electron_density_of_states_mass_mₑ": 0.55, "effective_density_of_conduction_states_at_300_K_per_cm3": 1e+19, "conduction_bottom_at": "Γ", "distance_to_the_next_conduction_band_eV": 0.83, "hole_mass_mₑ": 2.5, "hole_masses_by_direction_mₑ": {"along b": 1.1, "at 4° from [10−1]": 6.2, "at 21° from the normal to the ab plane": 13}, "hole_density_of_states_mass_mₑ": 3.7, "effective_density_of_valence_states_at_300_K_per_cm3": 1.8e+20, "valence_top_at": "Γ", "distance_to_the_next_valence_band_eV": 0.1}, "ground_state": {"method": "r²SCAN+rVV10", "program": "dft", "energy_above_hull_meV_per_atom": 37, "magnetic_order": "none"}, "notes_on_the_results": {"notes": ["The remaining notes are on the crystal's structure and ground state.", "The crystal lies 37 meV per atom above another structure of this formula, one built by analogy with a form of KCdCl₃, in space group Pnma."]}, "run_times": {"this_property": ["r²SCAN+rVV10 single point with band energies, 5 runs (10 atoms, 36 k-points): from 8 s (bands at 57 k-points) to 24 s (bands at 320 k-points) on 16 vCPUs (Intel Xeon), summing to 88 s.", "r²SCAN+rVV10 single point with band energies (10 atoms, 36 k-points, bands at 26 k-points): 19 s on 4 vCPUs (Intel Xeon).", "BoltzTraP2, band interpolation and Boltzmann transport (10 atoms, 5 bands, 537 irreducible k-points): 23 s on 4 vCPUs (Intel Xeon).", "Together these used 26 vCPU-minutes."]}}